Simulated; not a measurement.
{"material": "amorphous Tm₀.₇Sc₀.₃O₁.₅ on GaN", "family": "amorphous insulators on GaN and silicon carbide", "design": {"channel": "GaN", "host": "Tm", "guest": "Sc", "share": 0.3, "nitrogen": 0}, "what": "band alignment of amorphous Tm₀.₇Sc₀.₃O₁.₅ on GaN(0001)", "method": "The line-up is the mean of 10 stacks in r²SCAN, and the insulator's edges are the median of 6 vibrating cells in dielectric-dependent PBE0. All were quenched with the learned potential PET-MAD. The channel's edges are HSE06's, with spin–orbit coupling. The code is our DFT code, but for the channel's lattice and spin–orbit shift and the permittivity, which are VASP's. The interfaces are abrupt, with no interlayer. A stack has a gap if r²SCAN gives it over 0.3 eV at its one k-point. The others are averaged in, and the barriers are unsound if they are the majority. The optical permittivity is from r²SCAN in VASP.", "check_against_measurements": {"summary": "Barriers for holes were compared with 18 photoemission values from three groups, mostly of simple oxides on GaN. A change of insulator within one group's values was 0.63 eV off, against 1.03 eV for predicting no change, but among the metal oxides alone it was hardly better than predicting no change. Barriers for electrons failed the same check (1.6 eV off, no better than no change), and oxynitrides, the interface's own dipole and the other properties are unchecked.", "properties": {"barrier for holes": {"bar": "missed, with an error in a change of 0.63 eV, where 0.5 was allowed and predicting no change gives 1.03", "least_change_taken_as_resolved": "0.65 eV"}}, "failed": {"barrier for electrons": "an error in a change of 1.63 eV, against a bar of 0.50 and 1.60 for predicting no change"}}, "known_limit": "Against 12 measured cases on GaN and SiC, ten of this method's conduction edges were within about 0.8 eV, as often high as low. MgO's was about 3 eV too low, and that of an oxide of Al and Ti 1.5 eV too high. So a change in the barrier for electrons between insulators was no better than predicting none. Where our DFT code holds a lanthanide's 4f shell in the core, it uses pslibrary's PAW files with an added f projector. That projector was set by agreement with VASP, so a repeat in VASP isn't wholly independent.", "caveats": ["The learned potential treated Tm as Lu. DFT has Tm with its 4f shell in the core, so the edges leave out any 4f levels.", "By our own rule, a cell is partly crystallised if its cations' strongest Bragg peak is over half a perfect crystal's. Glassy ones have 0.15 to 0.4 of it, and some lie between.", "The hybrid's gaps of these glasses can miss those of real films by about 2 eV either way. Silica's is 9.9 eV against a measured 8.9 (Afanas'ev and Stesmans, 2000), and MgO's barriers on GaN are 2.3 eV for holes and 0.1 for electrons, against a measured 1.2 and 2.8 (Supardan and colleagues, 2019)."], "percent_of_stacks_with_a_gap": 100.0, "channel_gap_ev": 3.154, "values": {"electron_barrier_ev": 1.462, "hole_barrier_ev": 1.24, "insulator_gap_ev": 5.856, "density_g_cm3": 7.638, "optical_permittivity": 3.918}, "standard_errors_of_sampling": {"electron_barrier_ev": 0.106, "hole_barrier_ev": 0.104, "insulator_gap_ev": 0.031, "density_g_cm3": 0.067, "optical_permittivity": 0.024}, "partly_crystallised_but_counted_with_the_rest": {"stacks": "2 of 10", "cells_of_the_glass": "0 of 6"}, "definitions": "The barrier for holes is the channel's valence edge less the insulator's, and that for electrons is the insulator's conduction edge less the channel's. By our own rule, the glass's valence edge passes over one filled level for every 20 anions, which in oxides usually puts it 0.2 to 0.7 eV under the highest, and with nitrogen can put it further. Its conduction edge passes over up to as many empty levels that are spread over fewer than ten atoms.", "run_times": ["r²SCAN and HSE06 on the channel's crystal in our DFT code (4 atoms): 11 s on 16 vCPUs (Intel Xeon).", "melt, quench and vibrations of the glass with PET-MAD, 6 runs (100 atoms): 1,256 to 1,985 s each on 4 vCPUs (AMD EPYC, Intel Xeon).", "r²SCAN relaxation of the glass in our DFT code, 6 runs (100 atoms): 142 to 377 s each on 16 vCPUs (Intel Xeon).", "levels of the glass in our DFT code, once with HSE06 and twice with dielectric-dependent PBE0, 6 runs (100 atoms): 324 to 745 s each on 16 vCPUs (Intel Xeon).", "melt and quench of the insulator on the channel with PET-MAD, 10 runs (277 atoms): 905 to 1,553 s each on 16 vCPUs (AMD EPYC, Intel Xeon).", "r²SCAN relaxation of the stack in our DFT code, 10 runs (367 atoms): 356 to 975 s each on 16 vCPUs (Intel Xeon)."]}